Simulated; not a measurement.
{"formula": "Ba2Bi2O5", "space_group": "P2_1/c", "property": "orbital make-up of the electronic states", "method": {"name": "r²SCAN, with Löwdin's projections of the states", "program": "our DFT code", "known_error": "In our tests on 61 crystals, our DFT code and VASP agreed within 0.05 eV on a centre and 1 point on a share nine times in ten, but another choice of orbitals often changes a share by 10 to 60% of itself, and typically moves a centre by 0.1 eV, or by 0.3 for an early metal's d and 0.7 for a metal's p."}, "notes": ["Our DFT code projects the states on free atoms' orbitals, made orthogonal by Löwdin's method, and our own script averages over energy, so counts and shares are approximate.", "A shell's centre is the mean energy of the middle 80% of its filled states, over all its element's atoms, and its marks are the means around their 10% and 90% points. Its count includes its share of the bonds, so a formally empty shell has one too.", "What a shell has below the lowest energy that is counted, as in the 2s bands of N, O and F, is left out, so its count can be short.", "Energies are from the valence-band top, and states are counted down to −12 eV, or −17 for Ba 5p and Bi 6s. A shell may have gaps between its marks, so its centre is a mean and needn't be a level. Weight in a distant band can pull a mark far out, and the centre too.", "The shares of the highest filled and the lowest empty state are means over any states that are degenerate with them. Those within 0.3 eV can differ, since a flatter band nearby can outweigh that state.", "The rest of the states lies in shells that aren't named, such as most elements' outer s, or in no orbital, as between the atoms. Most metals' empty p shells aren't projected on, so their neighbours' counts and shares take in part of that weight.", "The empty d shell of Ba is projected on for the shares, and not for the counts.", "The d shell of Ba is wide enough to take in part of the neighbours' states, so its weight in the filled states can be too high.", "These states are calculated without spin–orbit coupling, which would split Ba 5p and Bi 6p.", "The remaining notes are on the crystal's structure and ground state.", "With spin–orbit coupling a gap in r²SCAN is usually too narrow, so it needn't be nearer the real one than the gap without."], "structure": {"cell": {"a": 7.415, "b": 7.545, "c": 6.166, "beta": 100.36}, "sites": [["Ba", "4e", 0.3662, 0.0758, 0.2245], ["Bi", "4e", 0.1295, 0.6199, 0.2298], ["O", "2a", 0, 0, 0], ["O", "4e", 0.3091, 0.7316, 0.961], ["O", "4e", 0.3139, 0.0875, 0.7569]], "relaxed_in": "r²SCAN", "starting_structure": "a calculated one from the Materials Project"}, "values": {"filled_shells": {"Ba 5p": {"electrons_per_atom": 5.9, "centre_eV": -11.26, "lower_mark_eV": -11.6, "upper_mark_eV": -10.4}, "Bi 6s": {"electrons_per_atom": 1.6, "centre_eV": -8.44, "lower_mark_eV": -9.9, "upper_mark_eV": -1.6}, "Bi 6p": {"electrons_per_atom": 1.6, "centre_eV": -3.26, "lower_mark_eV": -5.3, "upper_mark_eV": -1.3}, "O 2p": {"electrons_per_atom": 5.2, "centre_eV": -2.02, "lower_mark_eV": -4.5, "upper_mark_eV": -0.9}}, "shares_within_0.3_eV_of_the_valence_band_top_percent": {"O 2p": 73, "Bi 6s": 13, "Bi 6p": 9, "Ba 5d": 2, "the rest": 3}, "shares_within_0.3_eV_of_the_conduction_band_bottom_percent": {"Bi 6p": 46, "O 2p": 23, "Ba 5d": 14, "Bi 6s": 4, "the rest": 12}, "shares_of_the_highest_filled_state_percent": {"O 2p": 75, "Bi 6s": 12, "Bi 6p": 7, "Ba 5d": 3, "the rest": 2}, "shares_of_the_lowest_empty_state_percent": {"Bi 6p": 46, "O 2p": 20, "Ba 5d": 17, "Bi 6s": 4, "the rest": 13}}, "ground_state": {"method": "r²SCAN", "program": "our DFT code", "energy_above_hull_meV_per_atom": 0, "magnetic_order": "none"}, "notes_on_the_results": {"notes": ["The highest energy at which Ba 5p holds most of the states is −10.81 eV, and the next band begins 1.05 eV above that.", "The remaining notes are on the crystal's structure and ground state.", "Without spin–orbit coupling, a wide gap in r²SCAN of an oxide of Bi is typically within about 10% of the measured edge of absorption."]}, "run_times": {"this_property": ["Our DFT code, r²SCAN single point with density of states, 2 runs (18 atoms, 4×4×4 k-mesh, 576-point k-mesh for the density of states): 38 to 92 s each on 16 vCPUs.", "Of these, the runs added for the analysis of the shells used 10 vCPU-minutes.", "Of these, the runs added for the analysis of the band edges used 25 vCPU-minutes."]}}